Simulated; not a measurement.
{"formula": "CaBi2Te4", "space_group": "R-3m", "property": "relaxed structure and formation energy", "method": {"name": "r²SCAN+rVV10", "program": "dft", "known_error": "On layered crystals in our tests, it missed measured formation enthalpies by 0.08 eV per atom and volumes by 1.9% on average. Its competing phases and elements may have used any of our builds. Put on one zero, their energies agreed within 0.13 meV per atom in nine of ten, but about one magnetic run in fifty ended in another state."}, "notes": ["A learned potential took the relaxation's first steps, and DFT finished it. No distortion of lower symmetry was looked for, except any that an order of spins or orbitals brings, so the crystal may be unstable against one.", "The hull is built from a list of measured and predicted phases of these elements, in the same method. Most of those were relaxed by a learned potential and then loosely by DFT, which in a few left the potential's cell as it was.", "Without spin–orbit coupling, which lowers free atoms of Tl, Pb, Bi and Po, the cohesive energy is too high.", "A label such as Te1 counts that element's sites, in the structure's order.", "The formation energy is relative to fcc Ca, rhombohedral Bi and trigonal Te.", "Our list of phases has no other structure of this formula, so none was compared.", "Without spin–orbit coupling, the gap in r²SCAN+rVV10 of a compound of Pb, Bi or Po can be far wider than the real one, as it is in PbTe and Bi₂Te₃.", "With spin–orbit coupling a gap in r²SCAN+rVV10 is usually too narrow, so it needn't be nearer the real one than the gap without."], "values": {"formation_energy_eV_per_atom": -0.719, "energy_above_hull_meV_per_atom": 23, "cohesive_energy_eV_per_atom": 3.19, "band_gap_eV": 1.04, "gap_is_direct": true, "least_direct_gap_eV": 1.04, "density_g_per_cm3": 6.67, "volume_Å3_per_atom": 34.44, "magnetic_order": "none", "formation_energy_with_spin_orbit_eV_per_atom": -0.655, "band_gap_with_spin_orbit_eV": 0.0, "states_at_fermi_level_with_spin_orbit_per_eV_per_atom": null, "dimensions_of_bonding": 2, "is_polar": false, "nearest_neighbours_Å": {"Bi–Te": 3.06, "Ca–Te": 3.16}, "neighbours": {"Ca": "6 Te at 3.16 Å [CaTe₆ octahedron]", "Bi": "6 Te (3 at 3.06 and 3 at 3.28 Å) [BiTe₆ octahedron, angles 85 to 93°]", "Te1": "3 Bi at 3.06 Å", "Te2": "3 Ca at 3.16 Å and 3 Bi at 3.28 Å"}, "lowest_mixture_of_other_formulas": [{"formula": "Bi2Te3", "space_group": "R-3m", "share_of_atoms": 0.714, "formation_energy_eV_per_atom": -0.268, "structure_is_from": "the Materials Project"}, {"formula": "CaTe", "space_group": "Fm-3m", "share_of_atoms": 0.286, "formation_energy_eV_per_atom": -1.927, "structure_is_from": "the Materials Project"}], "energy_above_that_mixture_meV_per_atom": 23}, "structure": {"cell": {"a": 4.423, "c": 42.693}, "sites": [["Ca", "3a", 0, 0, 0], ["Bi", "6c", 0, 0, 0.4251], ["Te", "6c", 0, 0, 0.1311], ["Te", "6c", 0, 0, 0.2898]], "relaxed_in": "r²SCAN+rVV10", "before_relaxation": {"source": "a calculated one, made by putting other elements into a structure from the Materials Project or the Crystallography Open Database and relaxing it with the learned potential PET-OMat", "space_group": "R-3m", "cell": {"a": 4.487, "c": 43.352}, "sites": [["Ca", "3a", 0, 0, 0], ["Bi", "6c", 0, 0, 0.4237], ["Te", "6c", 0, 0, 0.1288], ["Te", "6c", 0, 0, 0.2904]]}}, "notes_on_the_results": {"notes": ["The values with spin–orbit coupling rest on a further run, with no atom moved. All the others leave it out. In our tests on four compounds of Pb, formation energies lay 0.12 eV per atom below measured enthalpies on average without the coupling, and 0.03 below with it. Its states at the Fermi level have no value with spin–orbit coupling, since the mesh of k-points doesn't resolve so few.", "Through its 6 Te, Ca shares edges with 6 Ca and 6 Bi, and corners with 6 Bi. Through its 6 Te, Bi shares edges with 3 Ca and 6 Bi, and corners with 3 Ca.", "The strongest bonds, judged by their lengths, form layers, and the shortest contact between those is Te–Te at 3.97 Å.", "The relaxed crystal is itself among the listed phases, one from Alexandria.", "No moments survive from a start with parallel spins.", "The band gap is direct, at Γ.", "With spin–orbit coupling any gap is at most 0.05 eV."]}, "run_times": {"relaxation_and_ground_state": ["The learned potential PET-MAD, first guess at the structure, which DFT may not use (7 atoms): 9 s on 4 vCPUs (AMD EPYC).", "r²SCAN+rVV10 single point, 2 runs (7 atoms): 5 s (49 k-points, spin-polarised) and 8 s (25 k-points) on 4 vCPUs (Intel Xeon).", "r²SCAN+rVV10 relaxation, 2 runs (7 atoms): 11 s (169 k-points, 6 steps) and 27 s (49 k-points, 7 steps) on 4 vCPUs (AMD EPYC).", "r²SCAN+rVV10 single point with band energies, 2 runs (7 atoms, 49 k-points): 6 s (bands at 4 k-points) and 10 s (bands at 41 k-points) on 4 vCPUs (Intel Xeon).", "r²SCAN+rVV10+SOC single point with band energies (7 atoms, 25 k-points, bands at 6 k-points): 6 s on 4 vCPUs (AMD EPYC 9R45).", "r²SCAN+rVV10+SOC single point with density of states (7 atoms, 100 k-points, 800-point k-mesh for the density of states): 66 s on 16 vCPUs (AMD EPYC).", "Together these used 23 vCPU-minutes."]}}